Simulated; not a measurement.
{"formula": "La2Rh3Ir3B4", "space_group": "P2/m", "property": "relaxed structure and formation energy", "method": {"name": "r²SCAN", "program": "dft", "known_error": "On alloys and other crystals with few anions or none in our tests, it missed measured formation enthalpies by 0.05 eV per atom and volumes by 1.5% on average. Its competing phases and elements may have used any of our builds. Put on one zero, their energies agreed within 0.13 meV per atom in nine of ten, but about one magnetic run in fifty ended in another state."}, "notes": ["A learned potential took the relaxation's first steps, and DFT finished it. No distortion of lower symmetry was looked for, except any that an order of spins or orbitals brings, so the crystal may be unstable against one.", "The values with spin–orbit coupling rest on a further run, with no atom moved. All the others leave it out.", "The hull is built from a list of measured and predicted phases of these elements, in the same method. Most of those were relaxed by a learned potential and then loosely by DFT, which in a few left the potential's cell as it was.", "In our tests the cohesive energies of 22 transition metals missed by 0.4 eV per atom on average, and a compound carries its elements' errors in proportion.", "The states at the Fermi level are averaged over about 0.1 eV.", "A label such as Rh1 counts that element's sites, in the structure's order.", "The formation energy is relative to double hcp La, fcc Rh, fcc Ir and α-rhombohedral B.", "Our list of phases has no other structure of this formula, so none was compared."], "values": {"formation_energy_eV_per_atom": -0.721, "energy_above_hull_meV_per_atom": 47, "cohesive_energy_eV_per_atom": 6.58, "band_gap_eV": 0.0, "states_at_fermi_level_per_eV_per_atom": 0.41, "unenhanced_sommerfeld_coefficient_mJ_per_K2_per_mol_of_atoms": 0.97, "density_g_per_cm3": 12.13, "volume_Å3_per_atom": 13.77, "magnetic_order": "none", "formation_energy_with_spin_orbit_eV_per_atom": -0.712, "band_gap_with_spin_orbit_eV": 0.0, "states_at_fermi_level_with_spin_orbit_per_eV_per_atom": 0.4, "dimensions_of_bonding": 3, "is_polar": false, "nearest_neighbours_Å": {"Ir–B": 2.22, "Rh–B": 2.24, "La–La": 3.12}, "neighbours": {"La": "2 La at 3.12 Å, 6 Rh at 3.17 Å, 6 Ir (2 at 3.17 and 4 at 3.18 Å) and 6 B (1 at 3.18, 3 at 3.19 and 2 at 3.20 Å)", "Rh1 and Rh2": "4 B at 2.24 Å, 2 Ir at 2.76 Å, 4 Rh (2 at 2.77 and 2 at 3.12 Å) and 4 La at 3.17 Å", "Rh3": "4 B at 2.24 Å, 4 Ir at 2.77 Å, 2 Rh at 3.12 Å and 4 La at 3.17 Å", "Ir1": "4 B at 2.23 Å, 2 Ir at 2.76 Å, 2 Rh at 2.77 Å and 4 La at 3.18 Å [2 more Ir at 3.12 Å]", "Ir2": "4 B (2 at 2.22 and 2 at 2.24 Å), 3 Rh (2 at 2.76 and 1 at 2.77 Å), 1 Ir at 2.76 Å and 4 La (2 at 3.17 and 2 at 3.18 Å) [2 more Ir at 3.12 Å]", "B1": "2 Ir at 2.22 Å, 4 Rh at 2.24 Å and 3 La (1 at 3.18 and 2 at 3.19 Å) [BIr₂Rh₄La₃ tricapped trigonal prism]", "B2": "4 Ir (2 at 2.23 and 2 at 2.24 Å), 2 Rh at 2.24 Å and 3 La (1 at 3.19 and 2 at 3.20 Å) [BIr₄Rh₂La₃ tricapped trigonal prism]"}, "lowest_mixture_of_other_formulas": [{"formula": "La2Rh9B6", "space_group": "P6/mmm", "share_of_atoms": 0.354, "formation_energy_eV_per_atom": -0.709, "structure_is_from": "the Materials Project"}, {"formula": "La2Rh2Ir3B4", "space_group": "Fmmm", "share_of_atoms": 0.344, "formation_energy_eV_per_atom": -0.816, "structure_is_from": "OQMD"}, {"formula": "La2Ir5B2", "space_group": "R-3m", "share_of_atoms": 0.188, "formation_energy_eV_per_atom": -0.771, "structure_is_by_analogy": true}, {"formula": "La2Ir5B4", "space_group": "Fmmm", "share_of_atoms": 0.115, "formation_energy_eV_per_atom": -0.805, "structure_is_by_analogy": true}], "energy_above_that_mixture_meV_per_atom": 47}, "structure": {"cell": {"a": 5.532, "b": 3.122, "c": 9.565, "beta": 90.06}, "sites": [["La", "2m", 0.2485, 0, 0.7507], ["Rh", "1b", 0, 0.5, 0], ["Rh", "1e", 0.5, 0.5, 0], ["Rh", "1f", 0, 0.5, 0.5], ["Ir", "1h", 0.5, 0.5, 0.5], ["Ir", "2n", 0.2505, 0.5, 0.2494], ["B", "2m", 0.2501, 0, 0.0845], ["B", "2m", 0.2506, 0, 0.4167]], "relaxed_in": "r²SCAN", "before_relaxation": {"source": "a guess, made by putting other elements into another crystal's structure, and relaxing or resizing it with learned potentials", "space_group": "P2/m", "cell": {"a": 5.542, "b": 3.114, "c": 9.573, "beta": 90.08}, "sites": [["La", "2m", 0.2485, 0, 0.751], ["Rh", "1b", 0, 0.5, 0], ["Rh", "1e", 0.5, 0.5, 0], ["Rh", "1f", 0, 0.5, 0.5], ["Ir", "1h", 0.5, 0.5, 0.5], ["Ir", "2n", 0.2512, 0.5, 0.2491], ["B", "2m", 0.25, 0, 0.0851], ["B", "2m", 0.2528, 0, 0.4161]]}}, "notes_on_the_results": {"notes": ["The relaxed crystal is itself among the listed phases, one built by analogy with a form of Ce₂Rh₃Ir₃B₄.", "No lower state came from starting with parallel or opposed spins. The first, coarse run had moments, which died in the relaxation."]}, "run_times": {"relaxation_and_ground_state": ["The learned potential PET-MAD, first guess at the structure, which DFT may not use (12 atoms): 15 s on 4 vCPUs (AMD EPYC).", "r²SCAN single point, 2 runs (12 atoms): 10 s (192 k-points, light settings) and 14 s (60 k-points, spin-polarised) on 4 vCPUs (AMD EPYC).", "r²SCAN single point, 9 runs: from 9 s (12 atoms, 192 k-points, spin-polarised, light settings) to 25 s (24 atoms, 96 k-points, spin-polarised, light settings) on 16 vCPUs (AMD EPYC), summing to 2.0 min.", "r²SCAN relaxation, 2 runs (12 atoms, 224 k-points, spin-polarised, 6 steps): 28 to 39 s each on 16 vCPUs (AMD EPYC).", "r²SCAN single point with band energies (12 atoms, 270 k-points, bands at 364 k-points): 17 s on 16 vCPUs (AMD EPYC).", "r²SCAN single point with density of states (12 atoms, 135 k-points, 1,080-point k-mesh for the density of states): 8 s on 16 vCPUs (AMD EPYC).", "r²SCAN+SOC single point with density of states (12 atoms, 135 k-points, 1,080-point k-mesh for the density of states): 50 s on 16 vCPUs (AMD EPYC).", "Together these used 72 vCPU-minutes."]}}